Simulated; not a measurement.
{"formula": "Ba(ClO4)2·3H2O", "space_group": "P6_3/m", "property": "Seebeck coefficient against doping and temperature", "of": {"carriers": "holes"}, "method": {"name": "Boltzmann equation at a constant relaxation time, on r²SCAN's bands with spin–orbit coupling", "program": "The DFT code and BoltzTraP2 26.3.1", "known_error": "In our only tests with gaps over 1 eV in r²SCAN, on three oxides and TiCoSb, whose gaps reach 2.2 eV, it fell short of all 14 measured coefficients, typically by a third. Our checks add no k-points between the lines that a note describes, so a value can occasionally be off by several times what they show, above all where many bands cross near an edge, as in a supercell."}, "notes": ["Each mass is that of one parabolic band with as many holes and the same conductivity or Seebeck coefficient.", "The values without an axis are for grains of all orientations side by side.", "While one sign of carrier conducts, the coefficient depends on how the relaxation time changes with energy, and not on its length. The second set of values has scattering in proportion to the density of states, which in doped crystals missed measurements by more, nearly always falling short, and sometimes had the wrong sign.", "Doping only moves the Fermi level in the static crystal's bands, which is crude at 10²¹ per cm³. Phonon drag and polarons are left out, and whether the crystal can be so doped or so heated isn't calculated.", "The remaining notes are on the crystal's structure and ground state.", "The gap in r²SCAN is typically 20 to 30% too narrow, by our tests."], "caution": "Some of these results are doubtful; see the notes after them.", "structure": {"cell": {"a": 7.257, "c": 9.651}, "sites": [["Ba", "2b", 0, 0, 0], ["H", "6h", 0.0427, 0.3108, 0.25], ["H", "6h", 0.3991, 0.2004, 0.25], ["Cl", "4f", "1/3", "2/3", 0.0329], ["O", "4f", "1/3", "2/3", 0.6167], ["O", "6h", 0.2541, 0.0831, 0.25], ["O", "12i", 0.1762, 0.718, 0.0833]], "relaxed_in": "r²SCAN", "starting_structure": "a measured one from the Crystallography Open Database"}, "values": {"net_doping_per_cm3": [1e+18, 1e+19, 1e+20, 1e+21], "seebeck_coefficient_microvolt_per_K": {"300 K": [785, 587, 389, 194], "600 K": [835, 637, 438, 239], "900 K": [863, 664, 466, 266]}, "seebeck_coefficient_with_scattering_by_density_of_states_microvolt_per_K": {"300 K": [756, 557, 359, 162], "600 K": [813, 615, 416, 217], "900 K": [848, 650, 451, 252]}, "seebeck_coefficient_by_axis_microvolt_per_K": {"a": {"300 K": [783, 585, 388, 207], "600 K": [850, 652, 454, 256], "900 K": [875, 676, 478, 278]}, "c": {"300 K": [786, 587, 389, 191], "600 K": [832, 634, 435, 235], "900 K": [860, 662, 463, 264]}}, "conductivity_over_relaxation_time_1e18_per_ohm_m_s": {"300 K": [0.003, 0.03, 0.3, 2.8], "600 K": [0.0019, 0.019, 0.19, 1.8], "900 K": [0.0012, 0.012, 0.12, 1.2]}, "conductivity_over_relaxation_time_by_axis_1e18_per_ohm_m_s": {"a": {"300 K": [0.00069, 0.0069, 0.068, 0.61], "600 K": [0.00047, 0.0047, 0.046, 0.44], "900 K": [0.00033, 0.0033, 0.033, 0.32]}, "c": {"300 K": [0.0077, 0.077, 0.76, 7.2], "600 K": [0.0047, 0.047, 0.47, 4.4], "900 K": [0.0031, 0.031, 0.31, 2.9]}}, "fermi_level_below_the_valence_band_top_eV": {"300 K": [-0.18, -0.12, -0.06, 0.0], "600 K": [-0.42, -0.3, -0.18, -0.06], "900 K": [-0.68, -0.5, -0.32, -0.14]}, "conductivity_mass_in_electron_masses": {"300 K": [9.3, 9.3, 9.4, 10], "600 K": [15, 15, 15, 16], "900 K": [23, 23, 23, 24]}, "seebeck_mass_in_electron_masses": {"300 K": [9.6, 9.6, 9.5, 9.1], "600 K": [7.0, 7.0, 7.0, 6.7], "900 K": [5.8, 5.8, 5.8, 5.6]}, "highest_power_factor_over_relaxation_time_1e10_W_per_m_K2_s": {"300 K": 10, "600 K": 10, "900 K": 8.4}, "doping_at_that_power_factor_per_cm3": {"300 K": 1e+21, "600 K": 1e+21, "900 K": 1e+21}, "seebeck_coefficient_at_that_power_factor_microvolt_per_K": {"300 K": 194, "600 K": 239, "900 K": 266}, "gap_of_these_bands_eV": 6.44}, "ground_state": {"method": "r²SCAN", "program": "dft", "energy_above_hull_meV_per_atom": 47, "magnetic_order": "none"}, "notes_on_the_results": {"notes": ["The holes are so heavy that they may hop rather than move in bands, which the calculation assumes.", "The bands have a gap of 6.44 eV, against a gap of 6.44 eV without spin–orbit coupling.", "Within 0.3 eV of their top, the valence bands have maxima at M (3 valleys), at K (2 valleys, 0.05 eV lower), at K (2 valleys, 0.07 eV lower), at M (one valley, 0.14 eV lower) and further off at other points. Valleys with a barrier of under 15 meV between them count as one. Where two bands cross, the interpolation can make the crossing look like a valley.", "The sums count the calculated bands' states within 1.2 eV of the band edges, with BoltzTraP2's limit on the Fermi function's argument (fd._FD_XMAX) set to 60. For the second set, our script finds the mean squared velocity at each energy in bins of 0.005 meV, on up to eight randomly shifted k-meshes.", "BoltzTraP2 interpolated the bands from 99 k-points that symmetry leaves distinct, and misses further points near the edges by about 1 meV. The crystal's lattice planes lie up to 9.7 Å apart, so each k-point near a band edge was put on a line of 16 across the zone, at right angles to those planes. As a check, the sums were repeated with lines of half as many, and with a Fourier series that is smoother from one line to the next, each time with other random shifts. That changes the given tables of Seebeck coefficients and conductivities by 4% or less, with a coefficient's size taken as at least 86 μV/K and at most 500.", "The highest power factor is sought among the dopings of 10¹⁷ to 10²¹ per cm³ that give the coefficient the carriers' own sign, and leave the Fermi level within 0.5 eV of the gap. At 300, 600 and 900 K it is still rising at one of those limits."]}, "run_times": {"this_property": ["r²SCAN+SOC single point with band energies, 3 runs (40 atoms, 48 k-points): from 22 s (bands at 3 k-points) to 63 s (bands at 44 k-points) on 16 vCPUs (Intel Xeon), summing to 2.3 min.", "r²SCAN+SOC single point with band energies (40 atoms, 48 k-points, bands at 71 k-points): 4.0 min on 16 vCPUs (Intel Xeon).", "BoltzTraP2, band interpolation and Boltzmann transport, 3 runs (40 atoms, 23 bands): from 26 s to 29 s (both of those: 99 irreducible k-points) on 4 vCPUs (AMD EPYC), summing to 84 s.", "BoltzTraP2, band interpolation and search for valleys (40 atoms, 23 bands, 34 irreducible k-points): 3 s on 4 vCPUs (AMD EPYC).", "Together these used 1.8 vCPU-hours."]}}